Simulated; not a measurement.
{"formula": "CsYSe4", "space_group": "P4/nbm", "property": "orbital make-up of the electronic states", "method": {"name": "r²SCAN+rVV10, with Löwdin's projections of the states", "program": "our DFT code", "known_error": "In our tests on 61 crystals, our DFT code and VASP agreed within 0.05 eV on a centre and 1 point on a share nine times in ten, but another choice of orbitals often changes a share by 10 to 60% of itself, and typically moves a centre by 0.1 eV, or by 0.3 for an early metal's d and 0.7 for a metal's p."}, "notes": ["Our DFT code projects the states on free atoms' orbitals, made orthogonal by Löwdin's method, and our own script averages over energy, so counts and shares are approximate.", "A shell's centre is the mean energy of the middle 80% of its filled states, over all its element's atoms, and its marks are the means around their 10% and 90% points. Its count includes its share of the bonds, so a formally empty shell has one too.", "Energies are from the valence-band top, and states are counted down to −17 eV. A shell may have gaps between its marks, so its centre is a mean and needn't be a level. Weight in a distant band can pull a mark far out, and the centre too.", "The shares of the highest filled and the lowest empty state are means over any states that are degenerate with them. Those within 0.3 eV can differ, since a flatter band nearby can outweigh that state.", "The rest of the states lies in shells that aren't named, such as most elements' outer s, or in no orbital, as between the atoms. Most metals' empty p shells aren't projected on, so their neighbours' counts and shares take in part of that weight.", "The empty d shell of Cs isn't projected on, so the other atoms' shares take in part of that weight.", "The d shell of Y is wide enough to take in part of the neighbours' states, so its weight in the filled states can be too high.", "These states are calculated without spin–orbit coupling, which would split Cs 5p and Se 4p."], "caution": "The crystal's structure or ground state is in some doubt; see the notes after the results.", "values": {"filled_shells": {"Cs 5p": {"electrons_per_atom": 6.0, "centre_eV": -9.19, "lower_mark_eV": -9.4, "upper_mark_eV": -9.0}, "Y 4d": {"electrons_per_atom": 1.8, "centre_eV": null, "lower_mark_eV": null, "upper_mark_eV": -1.3}, "Se 4p": {"electrons_per_atom": 4.5, "centre_eV": -3.2, "lower_mark_eV": -5.8, "upper_mark_eV": -1.4}}, "shares_within_0.3_eV_of_the_valence_band_top_percent": {"Se 4p": 89, "Y 4d": 9, "the rest": 1}, "shares_within_0.3_eV_of_the_conduction_band_bottom_percent": {"Se 4p": 61, "Y 4d": 22, "the rest": 16}, "shares_of_the_highest_filled_state_percent": {"Se 4p": 91, "Y 4d": 8, "the rest": 1}, "shares_of_the_lowest_empty_state_percent": {"Se 4p": 56, "Y 4d": 25, "the rest": 19}}, "structure": {"origin_choice": 2, "cell": {"a": 6.27, "c": 8.908}, "sites": [["Cs", "2a", 0.25, 0.25, 0], ["Y", "2b", 0.25, 0.25, 0.5], ["Se", "8m", 0.1146, 0.8854, 0.309]], "relaxed_in": "r²SCAN+rVV10", "starting_structure": "a calculated one, made by putting other elements into a structure from the Materials Project or the Crystallography Open Database and relaxing it with the learned potential PET-OMat"}, "ground_state": {"method": "r²SCAN+rVV10", "program": "our DFT code", "energy_above_hull_meV_per_atom": 0, "magnetic_order": "none"}, "notes_on_the_results": {"notes": ["Part of Y 4d lies far down, among the s bands, which pull its lower mark down to −12.4 eV, and can pull its centre too, which comes out at −3.82 eV, so neither is given as a value.", "The highest energy at which Cs 5p holds most of the states is −8.98 eV, and the next band begins 3.20 eV above that.", "The remaining notes are on the crystal's structure and ground state.", "At its size, the gap in r²SCAN+rVV10 is typically 20 to 40% too narrow, by our tests, and can be under half the real one."]}, "run_times": {"this_property": ["Our DFT code, r²SCAN+rVV10 single point with density of states (12 atoms, 100 k-points, 567-point k-mesh for the density of states): 26 s on 16 vCPUs (Intel Xeon)."]}}